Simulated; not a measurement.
{"formula": "Ba4ZnAl3", "space_group": "Pmm2", "property": "magnetic moments under pressure", "method": {"name": "r²SCAN, from cells of slightly less and more volume with the shape and atoms relaxed, at 0 K", "program": "dft", "known_error": "In our tests of r²SCAN on three strongly magnetic metals, the net moment's fall with pressure was within 12% of the measured one in two of them, but three times too small in YFe₂, and in 29 crystals whose d ln m/d ln V was 1 or more, another meta-GGA found no magnetic order in half, and typically differed by a factor of two in the rest."}, "caution": "The crystal's structure or ground state is in some doubt; see the notes after the results.", "values": {"log_moment_slope_with_log_volume": 2.75, "hydrostatic_bulk_modulus_GPa": 22.9}, "structure": {"cell": {"a": 4.713, "b": 5.463, "c": 11.468}, "sites": [["Ba", "1a", 0, 0, 0], ["Ba", "1b", 0, 0.5, 0.4882], ["Ba", "1c", 0.5, 0, 0.6989], ["Ba", "1d", 0.5, 0.5, 0.1984], ["Zn", "1a", 0, 0, 0.3055], ["Al", "1b", 0, 0.5, 0.7982], ["Al", "1c", 0.5, 0, 0.3842], ["Al", "1d", 0.5, 0.5, 0.8956]], "relaxed_in": "r²SCAN", "starting_structure": "a calculated one from the Alexandria database"}, "ground_state": {"method": "r²SCAN", "program": "dft", "energy_above_hull_meV_per_atom": 53, "magnetic_order": "ferromagnetic"}, "notes_on_the_results": {"notes": ["With 2% less and more volume (steps of 0.02 in ln V), and the shape and atoms relaxed, in the same magnetic order, the pressure changes by +0.48 and −0.44 GPa, which is a bulk modulus of 22.9 GPa. Each 1% of volume changes a by 0.26%, b by 0.27% and c by 0.47%.", "The integral of the spin density's size, which is 0.16 μB per atom, changes by −5.75% when squeezed and by +5.23% when stretched, so d ln m/d ln V is 2.75. The net moment changes by −0.072 and +0.065 μB per formula unit.", "The remaining notes are on the crystal's structure and ground state.", "DFT often gives a metal weak moments that the real one lacks, so this one's may not be real."]}, "run_times": {"this_property": ["r²SCAN relaxation in a fixed cell, 8 runs (8 atoms, 336 k-points, spin-polarised): from 43 s (1 step) to 89 s (2 steps) on 16 vCPUs (Intel Xeon), summing to 9.2 min."]}}